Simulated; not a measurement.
{"what": "Modifying a surface, as before an etch: added HF, on α-cristobalite SiO₂(101) with 4.9 single silanols per nm²", "coverage": "1 HF molecule in the cell, which is 0.6 per nm², or 1/4 for each (1×1) cell of the unreconstructed face", "series": "The coverage changes, through 1, 2, 4, 6 and 8 in the cell.", "method": "Plane-wave PAW DFT in our DFT code, with a smooth cutoff centred on 570 eV, a Γ-centred 2×2 mesh, a dipole correction, and Gaussian smearing of 0.02 eV, extrapolated to zero. Slabs and gases were relaxed in r²SCAN+rVV10. RPBE, rev-vdW-DF2 and HSE06 are single points on the r²SCAN+rVV10 structures and lattice, and of those only rev-vdW-DF2 has dispersion. The cell keeps the untreated lattice, so a modified layer can be strained. Energies have no zero-point, thermal or spin–orbit terms, and none is a barrier. Each slab's energy had a search for lower electronic states, spin-polarised ones included (a lighter one in HSE06). Each gas is the lowest of a few shapes, in each functional's own lowest spin, which needn't be the measured ground state.", "starting_surface": "H₁₆O₆₄Si₃₂, over 163.2 Å². The slab was cut from the bulk crystal, with two sheets of tetrahedra. Its lowest layers are held at the bulk's places, and their cut bonds are capped with H. Its top was annealed with the learned potential PET-MAD-S 1.6, and r²SCAN+rVV10 then chose among several forms.", "search": "Basin hopping with short anneals, on the learned potentials PET-MAD-XS and PET-MAD-S (1.6), which have no spin, tried 3,125 structures, with the added atoms on the surface, in its bonds and beneath it. The lowest structures with other added elements were also tried here, first on a learned potential. The surface's own atoms could move, but none was added or lost. A structure didn't count if a molecule had come off (but for a hydride that hydrogen bonds hold), if two like added atoms had bonded, if one lay among the held atoms, or if it stood over 6 Å above the starting top. DFT calculated 16 of them and relaxed 11, with PET-MAD-S choosing the optimiser's steps. The lowest in this cell needn't be the real surface's form, nor one that it can reach.", "known_errors": "This surface's values haven't been checked against measurements. On elemental metals, r²SCAN+rVV10 overbound 14 measured adatoms by a mean 12% of their bonds (0.41 eV), and RPBE erred by 5%. Against nine measured enthalpies of reactions among main-group gases, the bare electronic energies were off by a mean 2% (0.16 eV) in r²SCAN+rVV10, 8% in RPBE, 5% in rev-vdW-DF2 and 2% in HSE06. Against four of tungsten's fluorides, which also lack spin–orbit coupling, r²SCAN+rVV10 overbound by a mean 7% (0.9 eV). Removal energies haven't been checked against measurements, and aren't etch rates. They can jump by several eV between coverages, with how well the hole heals. Of about 1,600 whose remaining atoms another calculation also reached, a fifth were over 10% lower with the rest in its lowest known form. RPBE's removal energies can be far below the others'. In one test each on Si, TiN and HfO₂, relaxing the slabs in RPBE at its own volume raised them by 1, 5 and 19% (up to 0.65 eV), which closed under a fifth of that difference. A second search, twice as hard and from another seed, ended over 0.05 eV a cell above or below the first in 3 of 78 plain overlayers, and in 33 of 76 rebuilt layers. Those 33 differed by a median 3% of the mean reaction energy (0.04 eV), and four by over 10%. On the same structures and one k-point, VASP differed from our DFT code by a mean 0.7% in both 173 reaction energies (0.01 eV) and 100 removal energies (0.03 eV).", "lowest_structure_in_r²SCAN+rVV10": "The added atoms lie on the surface, and break none of its back bonds. Still whole: 0 of the 1 HF. Formed, and still on the surface: 1 H₂O.", "reaction_energies_eV (negative is downhill)": [{"reaction": "HF(g) → HF(surface, split or whole)", "mean_from_the_starting_surface": {"r²SCAN+rVV10": -1.04, "RPBE": -0.8, "rev-vdW-DF2": -0.95, "HSE06": -0.94}, "methods_on_its_sign": "they agree"}], "taking_off_an_atom": {"about": "The energy to take one atom of the surface into the gas, alone or with ligands from within 5 Å. PET-MAD-S ranked up to 12 unlike atoms that have enough within that reach, mostly with only their own and the nearest others, and DFT relaxed what the easiest of those left behind. That had no further search, so each value is an upper bound on its reaction's energy in this cell. A lone atom was taken from a modified site. Bonds and moves are net changes, since a like atom can drop into the hole. Only these products were tried.", "from_this_surface": [{"leaves_as": "H₂O(g)", "its_unpaired_electrons_in_r²SCAN+rVV10": 0, "energy_eV": {"r²SCAN+rVV10": 0.69, "RPBE": 0.36, "rev-vdW-DF2": 0.64, "HSE06": 0.55}, "methods_on_the_sign": "they agree", "its_ligands": "It had 2 of its 2 ligands already.", "atoms_tried": 12, "largest_move_of_the_rest_Å": 0.2}]}, "the_modified_layer": {"about": "All in r²SCAN+rVV10, as means over each group. For the surface's own atoms, two numbers are the values before and after the modification. Bonds are judged by distance. A back bond joins two of the starting surface's atoms, other than H and terminal groups, and counts as broken once it's 25% longer or another atom has gone into it. ICOHP (more negative for a stronger covalent bond, and not a bond energy) and the bond order ICOBI come from our DFT code's own, still provisional projection, and compare only between bonds of the same elements. Bader's charges are left out where their basins are in doubt. Löwdin's depend on the projection, and show only trends.", "added_atoms": [{"atoms": "1 F, bonded to 1 Si", "height_over_those_Å": 1.5, "Bader_charge_e": -0.87, "Löwdin_charge_e": -0.49, "F–Si": {"length_Å": 1.588, "ICOHP_eV": -8.8, "ICOBI": 0.64}}, {"atoms": "1 H, bonded to 1 O", "height_over_those_Å": -0.32, "Bader_charge_e": 0.61, "Löwdin_charge_e": 0.42, "H–O": {"length_Å": 0.969, "ICOHP_eV": -9.37, "ICOBI": 0.78}}], "lowest_and_highest_added_atom_over_the_starting_top_Å": [-0.48, 0.85], "mean_distance_to_the_nearest_like_added_atom_Å": {"H": 12.86, "F": 12.86}, "the_surface's_atoms": [{"atoms": "1 lifted O, bonded to 1 H of the added atoms", "rise_Å": 1.65, "Bader_charge_e": [-1.46, -1.19], "change_of_Löwdin_charge_e": 0.09}, {"atoms": "1 Si, bonded to 1 F of the added atoms", "rise_Å": -0.04, "Bader_charge_e": [3.35, 3.37], "change_of_Löwdin_charge_e": 0.07, "back_bonds_an_atom": {"before": 3.0, "kept": 3.0}, "kept_back_bonds": {"to": "O", "length_Å": [1.617, 1.604], "ICOHP_eV": [-9.0, -9.25], "ICOBI": [0.753, 0.781]}}], "broken_back_bonds_in_the_cell": 0, "held_by_hydrogen_bonds_alone": {"H₂O": 1}}, "levels_eV": {"about": "The edges are the highest filled and lowest empty levels on the mesh, from the vacuum over the top face. The whole slab's are often states of its untreated back. They are a thin slab's, which may be surface states, and aren't the bulk's ionisation energy or electron affinity.", "edges": {"r²SCAN+rVV10": {"before": {"whole_slab": [-8.3, -1.58]}, "after": {"whole_slab": [-8.17, -1.69]}}, "HSE06": {"before": {"whole_slab": [-9.16, -1.4]}, "after": {"whole_slab": [-9.15, -1.5]}}}, "rise_of_the_vacuum_level_over_the_held_atoms'_potential": {"r²SCAN+rVV10": 0.16, "RPBE": 0.15, "rev-vdW-DF2": 0.15, "HSE06": 0.16}}, "other_structures": {"others_that_r²SCAN+rVV10_relaxed_to_within_0.01_to_0.2_eV_a_cell": 4, "some_with_other_sites_or_bonds (which needn't be the next lowest)": [{"r²SCAN+rVV10_energy_above_this_one_eV_a_cell": 0.32, "added_atoms": "1 F bonded to 1 H; 1 H bonded to 1 F. Broken bonds of the surface's own: 0."}, {"r²SCAN+rVV10_energy_above_this_one_eV_a_cell": 0.54, "added_atoms": "1 F bonded to 1 Si; 1 H bonded to 1 O. Broken bonds of the surface's own: 1."}]}, "structure": {"about": "Relaxed in r²SCAN+rVV10, in Cartesian Å, and without its 52 deepest atoms.", "cell": [[12.857, 0.0, 0.0], [-2.052, 12.692, 0.0], [0.0, 0.0, 28.0]], "added": ["H 7.06 9.57 11.17", "F 4.91 7.90 9.84"], "others": ["O 6.19 9.86 11.49", "H 5.64 9.08 11.35", "H 5.32 11.06 10.70", "H 3.41 1.16 10.38", "H 8.65 7.55 10.37", "H -0.39 4.26 10.30", "O 8.54 8.49 10.24", "O 4.69 11.66 10.23", "H 9.78 4.94 10.20", "H 0.70 1.77 10.17", "H 2.46 11.27 10.17", "O 2.99 2.00 10.17", "O -0.72 5.15 10.16", "O 1.55 11.28 9.84", "O 8.89 4.98 9.83", "O -0.20 1.83 9.81", "O 8.39 0.61 8.86", "O 10.10 10.10 8.84", "O 0.91 6.87 8.84", "O 4.64 3.68 8.82", "Si 5.05 12.31 8.81", "Si 8.82 9.12 8.77", "Si -0.37 5.88 8.75", "Si 3.35 2.70 8.74", "O 7.51 10.00 8.39", "O 11.18 6.76 8.39", "O 5.79 0.46 8.39", "O 2.04 3.58 8.38", "Si 1.31 10.61 8.38", "Si 8.70 4.29 8.37", "Si 12.44 1.12 8.36", "Si 4.89 7.38 8.34", "O 5.78 6.05 8.28", "O 2.10 9.20 8.26", "O -1.62 12.45 8.26", "O 9.56 2.93 8.25", "O -0.24 10.28 8.11", "O 10.90 0.74 8.11", "O 7.16 3.89 8.11", "O 3.39 6.99 7.95", "Si 9.43 1.36 7.88", "Si 5.68 4.48 7.88", "Si -1.72 10.88 7.88", "Si 1.92 7.65 7.85", "O 5.30 11.17 7.67", "O 8.99 7.96 7.66", "O 3.56 1.56 7.61", "O -0.15 4.76 7.60", "O 5.51 8.54 7.41", "Si 6.30 9.96 7.33", "Si 10.00 6.76 7.28", "Si 4.63 0.39 7.27", "Si 0.88 3.57 7.26", "O 1.85 11.63 7.24", "O 9.21 5.35 7.23", "O 0.11 2.15 7.20", "O 8.93 1.15 6.36", "O 10.62 10.67 6.35", "O 5.19 4.31 6.35", "O 1.39 7.49 6.33"]}, "beyond_DFT": {"method": "The RPA is exact exchange and the random-phase approximation's correlation on PBEsol's orbitals, in our DFT code, as single points without spin on the r²SCAN+rVV10 structures, and rSE adds renormalised single excitations. The slabs have one shifted k-point, or 2×2 where that needed a large correction, and 10 Å or more of vacuum, and the response a cutoff of 200 eV, with our DFT code's own corrections for the mesh and that cutoff. A 2×2 mesh moved three such energies by at most 2%, and six with large corrections by 1 to 22% (about 0.02 eV at most). 400 eV moved three on Si(100) by about 1%. These values haven't been checked against measurements.", "k_mesh": "1×1", "reaction": "HF(g) → HF(surface, split or whole)", "mean_from_the_starting_surface_eV": {"RPA": -0.92, "RPA+rSE": -1.01}}, "run_times": ["r²SCAN+rVV10 relaxation of the starting surface in our DFT code, with other functionals' single points (112 atoms): 327 s on 16 vCPUs (AMD EPYC).", "r²SCAN+rVV10 relaxations of a gas in our DFT code, with other functionals' single points, 2 runs (2 to 3 atoms): 800 to 1,851 s each on 8 vCPUs (AMD EPYC).", "r²SCAN+rVV10 relaxations with the treatment undone, in our DFT code (112 atoms): 93 s on 16 vCPUs (AMD EPYC).", "HSE06 single points in our DFT code, from r²SCAN+rVV10's states (112 atoms): 36 s on one H100.", "basin hopping on the learned potentials PET-MAD-XS and PET-MAD-S (1.6), 2 runs (114 atoms): 1,410 to 1,784 s each on 16 vCPUs (AMD EPYC).", "r²SCAN+rVV10 relaxations of a coverage's candidates in our DFT code, with other functionals' single points (114 atoms): 2,625 s on 16 vCPUs (AMD EPYC).", "relaxations with a learned potential, and not DFT (114 atoms): 1 s on one shared H100.", "r²SCAN+rVV10 relaxations of the surfaces that products leave behind, in our DFT code, with other functionals' single points (111 atoms): 513 s on 16 vCPUs (AMD EPYC).", "HSE06 single points in our DFT code, from r²SCAN+rVV10's states (114 atoms): 57 s on one H200.", "the RPA on PBEsol's orbitals, in our DFT code, 3 runs (2 to 114 atoms): 10 to 69 s each on one H200."]}